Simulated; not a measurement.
{"formula": "Cs2KMnF6", "space_group": "I4/mmm", "property": "electric field gradients and quadrupole couplings", "method": {"name": "r²SCAN+U (U = 1.7 eV on Mn)", "program": "dft", "known_error": "In our tests on 74 crystals, none a known magnet or with a U, 83 quadrupole couplings lay typically 10% from the measured ones, but small ones can be far off, and in four salts with nearly degenerate d orbitals Fe's Mössbauer splittings were mostly 1.6 to 3 times too large."}, "notes": ["The gradients are for atoms at rest. Vzz is the tensor's principal value of largest size. A coupling is the size of eQVzz/h, for the isotope's tabulated quadrupole moment Q (Stone, IAEA, INDC(NDS)-0833, 2021). A site's number counts its element's sites in the structure's order.", "The gradients are those of the magnetic state, whose order, uneven filling of the orbitals or slight distortion can give a site a gradient or an asymmetry that the structure's symmetry forbids. Where it makes a site's atoms differ, the largest is given. An NQR line leaves out the hyperfine field of that order, which would split it.", "The remaining notes are on the crystal's structure and ground state.", "In our tests on five chlorides and bromides, the gap in r²SCAN with a U was up to 1.5 eV too narrow. We have tested no fluoride, whose gap may be several eV too narrow.", "r²SCAN+U can choose the wrong magnetic order, or give one to a crystal that really has none."], "caution": "The crystal's structure or ground state is in some doubt; see the notes after the results.", "values": {"sites": {"Cs": {"Vzz_1e21_V_per_m2": 2.8, "asymmetry": 0.0, "isotope": "133Cs", "quadrupole_coupling_size_MHz": 0.232, "highest_NQR_line_MHz": 0.05}, "K": {"Vzz_1e21_V_per_m2": -1.28, "asymmetry": 0.0, "isotope": "39K", "quadrupole_coupling_size_MHz": 1.86, "highest_NQR_line_MHz": 0.932}, "Mn": {"Vzz_1e21_V_per_m2": -8.9, "asymmetry": 0.0, "Vzz_axis": "along c", "isotope": "55Mn", "quadrupole_coupling_size_MHz": 71.0, "highest_NQR_line_MHz": 21.3}, "F1": {"Vzz_1e21_V_per_m2": 3.59, "asymmetry": 0.0}, "F2": {"Vzz_1e21_V_per_m2": 9.19, "asymmetry": 0.04}}}, "structure": {"cell": {"a": 6.293, "c": 9.332}, "sites": [["Cs", "4d", 0, 0.5, 0.25], ["K", "2a", 0, 0, 0], ["Mn", "2b", 0, 0, 0.5], ["F", "4e", 0, 0, 0.2743], ["F", "8h", 0.2893, 0.2893, 0]], "relaxed_in": "r²SCAN+U (U = 1.7 eV on Mn)", "starting_structure": "a calculated one from the Materials Project"}, "ground_state": {"method": "r²SCAN+U", "program": "dft", "energy_above_hull_meV_per_atom": 0, "magnetic_order": "ferromagnetic", "kind_of_order_is_decided_in_this_method": false}, "notes_on_the_results": {"notes": ["By Löwdin's projections, Mn's d orbitals hold 4.87 electrons, and dxy + dx²−y² − (dxz + dyz)/2 − dz² is −0.56, with z along the axis of Vzz. These counts move charge from anions to cations, so they compare only between sites with like neighbours, and to about 0.03 electron. A positive imbalance makes Vzz more positive, but uneven p orbitals, which aren't counted, often outweigh it.", "The remaining notes are on the crystal's structure and ground state.", "The magnetic order is undecided, since the lowest states are too close to rank with confidence.", "The electrons with a U may settle in several states, and this is the lowest that a search found in this cell."]}, "run_times": {"this_property": ["r²SCAN+U single point with electric field gradients (10 atoms, 6×6×6 k-mesh, spin-polarised): 26 s on 4 vCPUs (AMD EPYC).", "r²SCAN+U single point (10 atoms, 6×6×6 k-mesh, spin-polarised): 35 s on 4 vCPUs (AMD EPYC).", "Together these used 4.1 vCPU-minutes."]}}